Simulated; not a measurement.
{"formula": "La4RhIrTe2", "space_group": "P2/m", "property": "relaxed structure and formation energy", "method": {"name": "r²SCAN+rVV10", "program": "our DFT code"}, "notes": ["A learned potential took the relaxation's first steps, and DFT finished it. No distortion of lower symmetry was looked for, except any that an order of spins or orbitals brings, so the crystal may be unstable against one.", "The values with spin–orbit coupling rest on a further run, with no atom moved. All the others leave it out. In our tests on six compounds, our DFT code and VASP differed by 0.01 eV per atom on average in the coupling's effect on the formation energy.", "The hull is built from a list of measured and predicted phases of these elements, in the same method. Most of those were relaxed by a learned potential and then loosely by DFT, which in a few left the potential's cell as it was.", "In our tests the cohesive energies of 22 transition metals missed by 0.4 eV per atom on average, and a compound carries its elements' errors in proportion.", "The states at the Fermi level are averaged over about 0.1 eV.", "A label such as La1 counts that element's sites, in the structure's order.", "Our list of phases has no other structure of this formula, so none was compared."], "values": {"formation_energy_eV_per_atom": -1.274, "energy_above_hull_meV_per_atom": 48, "cohesive_energy_eV_per_atom": 5.69, "band_gap_eV": 0.0, "states_at_fermi_level_per_eV_per_atom": 0.66, "unenhanced_sommerfeld_coefficient_mJ_per_K2_per_mol_of_atoms": 1.55, "density_g_per_cm3": 7.69, "volume_Å3_per_atom": 29.86, "magnetic_order": "none", "formation_energy_with_spin_orbit_eV_per_atom": -1.256, "band_gap_with_spin_orbit_eV": 0.0, "states_at_fermi_level_with_spin_orbit_per_eV_per_atom": 0.67, "dimensions_of_bonding": 3, "is_polar": false, "nearest_neighbours_Å": {"La–Ir": 2.92, "La–Rh": 2.93, "La–Te": 3.3}, "neighbours": {"La1": "2 Ir at 2.93 Å, 1 Rh at 2.93 Å and 3 Te (1 at 3.30 and 2 at 3.31 Å)", "La2": "1 Ir at 2.92 Å, 2 Rh at 2.94 Å and 3 Te (2 at 3.30 and 1 at 3.31 Å)", "Rh": "6 La (2 at 2.93 and 4 at 2.94 Å) [octahedron, angles 86 to 94°]", "Ir": "6 La (2 at 2.92 and 4 at 2.93 Å) [octahedron, angles 86 to 94°]", "Te1": "6 La at 3.31 Å [TeLa₆ octahedron, angles 81 to 99°]", "Te2": "6 La at 3.30 Å [TeLa₆ octahedron, angles 80 to 100°]"}, "lowest_mixture_of_other_formulas": [{"formula": "La6IrTe5", "space_group": "C2/m", "share_of_atoms": 0.6, "formation_energy_eV_per_atom": -1.688, "structure_is_by_analogy": true}, {"formula": "La3Rh2Ir", "space_group": "C2/m", "share_of_atoms": 0.375, "formation_energy_eV_per_atom": -0.772, "structure_is_by_analogy": true}, {"formula": "LaIr", "space_group": "P6_3/mmc", "share_of_atoms": 0.025, "formation_energy_eV_per_atom": -0.748, "structure_is_from": "Alexandria"}], "energy_above_that_mixture_meV_per_atom": 48}, "structure": {"cell": {"a": 7.379, "b": 4.272, "c": 7.968, "beta": 108.01}, "sites": [["La", "2m", 0.2642, 0, 0.7903], ["La", "2n", 0.2384, 0.5, 0.2095], ["Rh", "1a", 0, 0, 0], ["Ir", "1e", 0.5, 0.5, 0], ["Te", "1f", 0, 0.5, 0.5], ["Te", "1g", 0.5, 0, 0.5]], "relaxed_in": "r²SCAN+rVV10", "before_relaxation": {"source": "a calculated one from the Alexandria database", "space_group": "P2/m", "cell": {"a": 7.436, "b": 4.3, "c": 8.01, "beta": 108.08}, "sites": [["La", "2m", 0.2653, 0, 0.7898], ["La", "2n", 0.2383, 0.5, 0.2104], ["Rh", "1a", 0, 0, 0], ["Ir", "1e", 0.5, 0.5, 0], ["Te", "1f", 0, 0.5, 0.5], ["Te", "1g", 0.5, 0, 0.5]]}}, "notes_on_the_results": {"notes": ["Through its 3 Te, each La shares edges with 3 La, and corners with 9 La (La–Te–La 80 to 180°). That count leaves out Rh and Ir.", "The formation energy is relative to double hcp La, fcc Rh, fcc Ir and trigonal Te.", "No lower state came from starting with parallel or opposed spins."], "on_the_method": {"known_error": "On compounds with a large volume per atom in our tests, it missed measured formation enthalpies by 0.06 eV per atom and volumes by 1.7% on average. Its competing phases and elements may have used any of our builds. Put on one zero, their energies agreed within 0.13 meV per atom in nine of ten, but about one magnetic run in fifty ended in another state."}}, "run_times": {"relaxation_and_ground_state": ["The learned potential PET-MAD, first guess at the structure, which DFT may not use (8 atoms): 16 s on 4 vCPUs (AMD EPYC).", "Our DFT code, r²SCAN+rVV10 single point, 3 runs (8 atoms): from 15 s (140 k-points, light settings) to 20 s (36 k-points, spin-polarised) on 4 vCPUs (AMD EPYC), summing to 50 s.", "Our DFT code, r²SCAN+rVV10 single point, 9 runs: from 8 s (8 atoms, 140 k-points, spin-polarised, light settings) to 28 s (16 atoms, 4×4×4 k-mesh, spin-polarised, light settings) on 16 vCPUs (AMD EPYC), summing to 2.1 min.", "Our DFT code, r²SCAN+rVV10 relaxation (8 atoms, 168 k-points, 4 steps): 15 s on 16 vCPUs (AMD EPYC).", "Our DFT code, r²SCAN+rVV10 single point with band energies (8 atoms, 200 k-points, bands at 272 k-points): 18 s on 16 vCPUs (AMD EPYC).", "Our DFT code, r²SCAN+rVV10 single point with density of states (8 atoms, 80 k-points, 640-point k-mesh for the density of states): 15 s on 16 vCPUs (AMD EPYC).", "Our DFT code, r²SCAN+rVV10+SOC single point with density of states (8 atoms, 80 k-points, 640-point k-mesh for the density of states): 56 s on 16 vCPUs (AMD EPYC).", "Together these used 66 vCPU-minutes."]}}